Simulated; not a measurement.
{"subject": "Segregation of Mg to the coincidence interface of Al(111) with Ti-terminated TiN(111)", "series": ["Guests at the coincidence interface of Al(111) with Ti-terminated TiN(111), in which the guest changes", "Mg at the interfaces of Al (fcc), in which the other material or the faces that meet changes"], "method": "Plane-wave PAW r²SCAN, at a cutoff of 510 eV, with no spin–orbit coupling, zero-point energy or entropy. The periodic cell has 161 sites and one guest for every 0.90 nm² of the interface, 10.2 Å from its images. Its size is fixed, and its second interface, whose atoms are held, is 13.9 Å away across the Al. The learned potential PET-MAD proposed forms at the interface from 24 starts. r²SCAN relaxed 7 of those forms, mostly the likeliest to be lowest. The perfect crystal, in a cell of 256 sites, was searched likewise. The starts had the guest both on sites and in holes, and an atom that it replaces goes to the perfect crystal. A guest beside a vacancy wasn't tried, and a large one may lie lower there. Nor was it tried on the sites of the TiN or inside that, where it may lie lower. Relaxations ran to 0.015 eV/Å, looser than the program's default, on 4 k-points with a Gaussian smearing of 0.25 eV. Each energy is a single point on 28 k-points, at a smearing of 0.15 eV, with a search for lower electronic states, extrapolated to no smearing. In those the program solves a few k-points and interpolates to the rest, which isn't its default, and the search's trials take a coarser mesh. The other cells' meshes are about as dense. The other methods are such single points on r²SCAN's lowest structures, scaled to their own volume of Al: PBEsol (480 eV, lengths × 1.0048) and RPBE (480 eV, lengths × 1.0177). Neighbours are an element's atoms up to 1.25 times as far as its nearest. A Bader charge is left out where the program warned that the basins are ill-defined. A segregation energy is a form's energy less that of the guest's lowest form in the perfect crystal, so a negative one means that the interface binds it. Whether the guest would dissolve or precipitate isn't tested.", "known_errors": "In our tests on 6 cases at interfaces, twice the area moved the lowest segregation energy by 0.04 eV on average (8% of the mean size, and at most 0.11 eV), and the change in the work of separation by 0.07 eV on average (8% of the mean size, and at most 0.18 eV). Harder searches on other potentials found a form over 0.05 eV lower, in the bulk or at the interface, in none of 20 random cases, and on the faces in 4 of 20. None of those tests had a compound wire or SiO2. ", "lab_check": "Too few measurements could be compared to pass or fail our segregation energies at interfaces. Against the only one, a loosely measured enthalpy at Al's interface with Al₂O₃, r²SCAN bound the guest too weakly, by 57% of the measured size.", "clean_interface": {"method": "r²SCAN", "surface_cells_of_wire_and_partner": [13, 12], "angle_between_their_shortest_lattice_vectors_deg": 16.1, "wire_strain_percent": 0, "partner_principal_strains_percent": [-1.7, -1.7], "wire_thickness_A": 13.9, "partner_thickness_A": 9.6, "wire_atoms_in_a_full_layer": 13, "wire_atoms_added_at_the_interface": -1, "wires_outer_layers": [{"atoms": 12, "spacing_from_the_partners_first_layer_A": 2.22}], "pairs_across_the_interface": {"Al-N": {"shortest_A": 3.73}, "Al-Ti": {"shortest_A": 2.75, "within_3.37_A": {"pairs_per_nm2": 40.1, "mean_A": 2.79}}}, "parted_face": "The faces keep the interface's own arrangement or number of atoms, so they aren't both perfect.", "work_of_adhesion_against_a_perfect_face_J_m2": 3.71, "work_of_parting_one_layer_within_the_wire_J_m2": 1.79, "found_by": "learned potentials' searches over translations and the number of the wire's atoms, with the lowest forms relaxed in r²SCAN. The orientation and termination were chosen, and the interface was kept sharp."}, "in_the_perfect_crystal": [{"form": "in place of Al", "r²SCAN": {"site_without_the_guest": {"neighbours": "12 Al at a mean 2.82 Å", "Voronoi_volume_A3": 15.9}, "guest_to_neighbours_A": {"Al": [2.86, 2.86, 2.86, 2.86, 2.86, 2.86, 2.86, 2.86, 2.86, 2.86, 2.86, 2.86]}, "guest_Voronoi_volume_A3": 16.5, "largest_move_of_the_host_A": 0.03, "guest_Bader_charge_e": 1.55, "guest_Hirshfeld_moment_muB": 0.0}, "PBEsol": {"guest_Hirshfeld_moment_muB": 0.0}, "RPBE": {"guest_Hirshfeld_moment_muB": 0.0}}], "at_the_interface": [{"form": "in place of Al, 3.5 Å from the plane", "such_places_per_nm2": 3.34, "r²SCAN": {"site_without_the_guest": {"neighbours": "12 Al at a mean 2.86 Å", "Voronoi_volume_A3": 16.5}, "guest_to_neighbours_A": {"Al": [2.79, 2.8, 2.87, 2.88, 2.88, 2.89, 2.89, 2.89, 2.9, 2.94, 2.94, 3.02]}, "guest_Voronoi_volume_A3": 17.0, "largest_move_of_the_host_A": 0.13, "guest_Hirshfeld_moment_muB": 0.0, "segregation_energy_eV": -0.14}, "PBEsol": {"guest_Hirshfeld_moment_muB": 0.0}, "RPBE": {"guest_Hirshfeld_moment_muB": 0.0}}, {"form": "in place of Al, 3.5 Å from the plane", "such_places_per_nm2": 3.34, "r²SCAN": {"site_without_the_guest": {"neighbours": "11 Al at a mean 2.82 Å", "Voronoi_volume_A3": 16.5}, "guest_to_neighbours_A": {"Al": [2.78, 2.81, 2.81, 2.86, 2.86, 2.88, 2.88, 2.88, 2.9, 2.93, 2.93, 3.41]}, "guest_Voronoi_volume_A3": 17.1, "largest_move_of_the_host_A": 0.14, "guest_Hirshfeld_moment_muB": 0.0, "segregation_energy_eV": -0.06}}, {"form": "in place of Al, 3.5 Å from the plane (the tightest site)", "such_places_per_nm2": 1.11, "r²SCAN": {"site_without_the_guest": {"neighbours": "12 Al at a mean 2.85 Å", "Voronoi_volume_A3": 16.3}, "guest_to_neighbours_A": {"Al": [2.84, 2.84, 2.84, 2.88, 2.88, 2.88, 2.9, 2.9, 2.9, 2.92, 2.92, 2.92]}, "guest_Voronoi_volume_A3": 17.0, "largest_move_of_the_host_A": 0.06, "guest_Bader_charge_e": 1.54, "guest_Hirshfeld_moment_muB": 0.0, "segregation_energy_eV": -0.03}}, {"form": "in place of Al, 3.5 Å from the plane", "such_places_per_nm2": 3.34, "r²SCAN": {"site_without_the_guest": {"neighbours": "11 Al at a mean 2.83 Å", "Voronoi_volume_A3": 16.5}, "guest_to_neighbours_A": {"Al": [2.72, 2.81, 2.82, 2.85, 2.86, 2.88, 2.89, 2.9, 2.92, 2.93, 3.03, 3.28]}, "guest_Voronoi_volume_A3": 17.2, "largest_move_of_the_host_A": 0.13, "guest_Hirshfeld_moment_muB": 0.0, "segregation_energy_eV": 0.0}}, {"form": "in place of Al, 3.6 Å from the plane", "such_places_per_nm2": 3.34, "r²SCAN": {"site_without_the_guest": {"neighbours": "10 Al at a mean 2.79 Å", "Voronoi_volume_A3": 16.5}, "guest_to_neighbours_A": {"Al": [2.67, 2.8, 2.8, 2.84, 2.85, 2.87, 2.89, 2.91, 2.93, 2.93, 3.23]}, "guest_Voronoi_volume_A3": 17.3, "largest_move_of_the_host_A": 0.2, "guest_Hirshfeld_moment_muB": 0.0, "segregation_energy_eV": 0.1}}, {"form": "in place of Al, 1.1 Å from the plane (the roomiest site)", "such_places_per_nm2": 3.34, "r²SCAN": {"site_without_the_guest": {"neighbours": "7 Al at a mean 2.89 Å and 3 Ti at a mean 2.78 Å", "Voronoi_volume_A3": 17.5}, "guest_to_neighbours_A": {"Al": [2.67, 2.9, 2.95, 2.99, 3.01, 3.02, 3.02, 3.22], "Ti": [2.9, 2.93, 2.98]}, "guest_Voronoi_volume_A3": 18.7, "largest_move_of_the_host_A": 0.23, "guest_Hirshfeld_moment_muB": 0.0, "segregation_energy_eV": 0.28}}], "lowest_form": {"segregation_energy_eV": {"r²SCAN": -0.14, "PBEsol": -0.16, "RPBE": -0.15}, "agreement": "The methods agree on the sign. In r²SCAN, PBEsol and RPBE the interface binds the guest. They span 0.02 eV, or 12% of the largest."}, "cohesion": {"method": "The cell is parted between its two materials by 13 Å of vacuum, with a dipole correction, and relaxed. The change in the work of separation is the guest's energy on the faces less that in its lowest form at the interface (Rice and Wang's measure), so a positive one strengthens it and a negative one embrittles it. This is ideal brittle parting, with no plasticity, and it matters only as far as the guest gathers there. r²SCAN relaxed 5 of the potential's forms on the faces. The two materials stay joined at the cell's second interface.", "lab_check": "This sort missed its lab check, of the sign of a guest's effect on adhesion. With the guest in the lowest form that counted on either face, r²SCAN (in some cases r²SCAN+rVV10) had the right sign in 12 of 13 cases where it lowers a measured adhesion, and in 6 of 11 where it raises one (3 of 11 before we found values on oxides' faces unsound, and stopped counting them). With the guest kept on the wire's face those were 9 of 13 and 9 of 11. Most of the measurements are loose, and a bare face can be far more reactive than a real one.", "doubts": ["Some of these results are doubtful; see the notes after them."], "with_the_guest_on_the_face_of_the_wire": {"form": "added, 0.3 Å beyond the outermost plane of the face of Al", "r²SCAN": {"guest_to_neighbours_A": {"Al": [2.88, 2.88, 2.88, 2.88, 2.88, 2.88, 3.06, 3.06, 3.06]}, "largest_move_of_the_host_A": 0.08, "guest_Bader_charge_e": 1.48, "guest_Hirshfeld_moment_muB": 0.0, "change_in_work_function_eV": -0.13, "segregation_energy_eV": -0.92}, "PBEsol": {"guest_Hirshfeld_moment_muB": 0.0}, "RPBE": {"guest_Hirshfeld_moment_muB": 0.0}, "change_in_work_of_separation_eV_per_guest": {"r²SCAN": -0.77, "PBEsol": -0.73, "RPBE": -0.63}, "at_this_coverage": {"r²SCAN": {"J_m2": -0.14, "percent_of_the_clean_work": -3.3}}, "agreement": "The methods agree on the sign. In r²SCAN, PBEsol and RPBE it lowers the work of separation of the interface. They span 0.14 eV, or 18% of the largest."}, "with_the_guest_on_the_face_of_the_other_material": {"form": "added, 2.3 Å beyond the outermost plane of the face of TiN", "r²SCAN": {"guest_to_neighbours_A": {"Ti": [2.87, 2.87, 2.87], "N": [3.83, 3.83, 3.83]}, "largest_move_of_the_host_A": 0.06, "guest_Hirshfeld_moment_muB": 0.08, "change_in_work_function_eV": -0.85, "segregation_energy_eV": -0.45}, "PBEsol": {"guest_Hirshfeld_moment_muB": 0.0}, "RPBE": {"guest_Hirshfeld_moment_muB": 0.02}, "change_in_work_of_separation_eV_per_guest": {"r²SCAN": -0.31, "PBEsol": -0.35, "RPBE": -0.24}, "at_this_coverage": {"r²SCAN": {"J_m2": -0.06, "percent_of_the_clean_work": -1.3}}, "agreement": "The methods agree on the sign. In r²SCAN, PBEsol and RPBE it lowers the work of this parting, which isn't the easiest. They span 0.11 eV, or 31% of the largest."}, "notes_on_the_results": {"doubts": ["Relaxed again without the guest, the host of the form on the Al ends in another form, 1.64 eV below the clean parted cell in r²SCAN. The guest's energies there count from that host. If it takes that form only once the guest has gone, they're too high by as much.", "In r²SCAN, PBEsol and RPBE, on the faces, the cell without the guest is magnetic, and the guest can change its moments.", "The clean Al parts more easily within itself, so this isn't where the joint would break, and its own atoms may also gain by staying on the other face.", "So its faces are metastable, and the value of a guest that disturbs them is unsure by up to about 1.6 eV."]}}, "structure": {"about": "The lowest form at the interface, relaxed in r²SCAN, in Å, from the guest outwards. The interface is normal to z.", "cell": [[9.887, 2.446, 0.0], [-7.062, 7.339, 0.0], [0.0, 0.0, 23.501]], "atoms": "Mg 0.00 0.00 0.00; Al 1.15 -1.00 2.34; Al -1.37 2.44 -0.10; Al -1.41 -2.49 -0.20; Al -2.87 -0.05 -0.10; Al -1.37 0.78 -2.41; Al 1.47 -2.49 -0.07; Al 2.89 -0.10 -0.04; Al 1.52 2.46 -0.05; Al 1.47 0.78 -2.37; Al 0.06 -1.68 -2.41; Al -1.77 -0.16 2.34; Al 0.25 1.93 2.31; Al -1.04 -3.02 2.35; Al 0.06 3.20 -2.41; Al -2.78 -1.66 -2.44; Al 2.87 -1.68 -2.40; Al 3.19 1.20 2.32; Al -2.55 2.78 2.32; Ti -0.13 0.29 4.53; Al 1.75 -3.83 2.32; Al -4.19 2.40 -0.06; Al 3.91 -1.67 2.34; Al -2.79 3.21 -2.44; Al -4.19 0.77 -2.42; Al 2.89 3.21 -2.40; Al 0.07 1.56 -4.72; Al 4.27 0.77 -2.41; Al -1.34 -0.87 -4.71; Al -3.85 -2.11 2.36; Al -1.34 -4.13 -2.45; Al 4.31 -2.54 -0.14; Al 1.48 -4.13 -2.42; Al 1.48 -0.87 -4.72; Al -4.57 0.74 2.31; Ti 0.58 -2.55 4.55; Ti 2.70 -0.50 4.55; Ti -2.25 -1.74 4.56; Ti 1.97 2.34 4.54; Ti -2.95 1.12 4.55; Ti -0.85 3.15 4.55; Al -5.62 -0.05 -0.09; Al 5.67 -0.08 -0.20; Al -2.75 1.56 -4.75; Al 2.88 1.56 -4.72; Al 0.08 -3.31 -4.73; N -0.60 -1.33 5.72; N 1.51 0.71 5.71; N -1.31 1.52 5.71; Al -1.34 3.99 -4.72; Al 1.49 4.00 -4.71; Al -4.19 -0.88 -4.72; Al -2.76 -3.33 -4.70; Al 5.69 -1.69 -2.45; Al 4.28 -0.89 -4.71; Al 2.89 -3.32 -4.74; N 2.22 -2.14 5.71; Ti 3.40 -3.36 4.55; Ti -1.55 -4.59 4.56; N -3.43 -0.51 5.71; N 0.80 3.56 5.71; Ti -5.08 -0.92 4.55; Al 0.07 -0.06 -7.03; Ti 1.04 -0.92 6.93; N 0.10 -4.19 5.71; Ti -1.78 -0.11 6.93; N -2.72 -3.37 5.72; N 4.34 -0.10 5.72; Ti 0.33 1.93 6.93; Ti 5.52 -1.32 4.56; Al -6.98 2.46 -0.11; N -4.14 2.34 5.71; Al -5.58 1.56 -4.74; Al 6.64 -2.54 2.36; Al -1.35 -2.48 -6.97; Al -1.29 2.36 -7.05; Al -2.76 -0.09 -7.02; Al 1.52 2.35 -7.03; Al 7.15 -2.48 -0.21; Al 2.89 -0.10 -7.03; Ti -5.79 1.93 4.55; Ti -1.08 -2.97 6.93; Al 1.47 -2.50 -7.05; Ti 3.16 1.12 6.93; Ti -2.49 2.75 6.92; Al -7.48 1.51 2.34; Ti 1.75 -3.78 6.93; Ti 3.87 -1.73 6.93; N 5.04 -2.96 5.71; N -0.13 0.30 8.20; Ti -3.90 -2.14 6.93; Ti -4.60 0.71 6.92; N -6.26 0.30 5.71; Al -4.16 2.36 -7.03; N 0.57 -2.56 8.19; Al 4.33 -2.55 -7.02; N 2.69 -0.51 8.20; N -2.25 -1.74 8.20; N 1.98 2.34 8.20; N -2.96 1.12 8.19; N -0.85 3.15 8.19; Al -5.58 -0.12 -7.04; Al 5.70 -0.13 -6.97; N 3.39 -3.37 8.19; Al -0.17 -1.48 -9.37; Al -1.40 0.86 -9.37; N -1.55 -4.60 8.20; Al 1.51 0.71 -9.40; Ti -0.60 -1.34 9.46; Ti 1.51 0.71 9.46; Ti -1.31 1.52 9.46; N -5.08 -0.92 8.19; Al -3.02 -1.76 -9.22; Al 0.45 3.26 -9.37; Ti 2.22 -2.14 9.46; Ti 6.69 -2.55 6.93; N 5.51 -1.32 8.20; Al 2.83 -1.89 -9.37; Ti -3.42 -0.52 9.47; Al -1.18 -3.92 -9.22; Ti 0.79 3.56 9.46; Al -6.97 2.38 -7.02; N -5.79 1.93 8.19; Al -2.70 3.11 -9.35; Al -4.19 0.71 -9.35; Ti -7.44 1.52 6.93; Al 4.25 0.35 -9.37; Al 7.20 -2.54 -6.96; Al 1.54 -4.14 -9.35; Ti 0.09 -4.19 9.47; Ti 4.34 -0.10 9.46; Ti -2.73 -3.37 9.47; Ti -4.14 2.34 9.45; N 1.05 -0.95 10.68; N -1.77 -0.10 10.67; N 0.31 1.93 10.68; Ti 5.04 -2.95 9.47; Al 5.91 -1.99 -9.22; N -1.07 -3.00 10.69; N 3.17 1.13 10.68; N -2.51 2.76 10.64; Ti -6.26 0.30 9.46; N 1.74 -3.80 10.64; N 3.85 -1.73 10.67; N -3.88 -2.12 10.69; Al -6.79 0.70 -9.37; N -4.59 0.72 10.64; Ti -0.10 0.28 -11.66; Ti 0.60 -2.61 -11.64; Ti 2.69 -0.48 -11.66; Ti -2.17 -1.73 -11.68; Ti 1.95 2.32 -11.66; Ti -2.93 1.15 -11.68; Ti -0.91 3.16 -11.64; Ti 3.34 -3.36 -11.68; Ti -1.59 -4.67 -11.68; Ti -5.05 -0.87 -11.64; N 6.65 -2.55 10.69; Ti 5.46 -1.26 -11.68; N -7.44 1.51 10.67; Ti -5.77 1.88 -11.68"}, "run_times": ["relaxations with the learned potential PET-MAD, which propose the guest's sites, 3 runs (161 to 256 atoms): 332 to 500 s each on 16 vCPUs (AMD EPYC).", "r²SCAN relaxation, 13 runs (161 to 257 atoms): 116 to 905 s each on 8 vCPUs (AMD EPYC, Intel Xeon).", "r²SCAN single point, with a search for lower electronic states, in the DFT code, 2 runs (256 atoms): 186 to 291 s each on 32 vCPUs (AMD EPYC, Intel Xeon).", "PBEsol stresses of the perfect crystal, for its lattice, in the DFT code (1 atoms): 4 s on 16 vCPUs (AMD EPYC).", "PBEsol single point, with a search for lower electronic states, in the DFT code, 7 runs (161 to 256 atoms): 22 to 63 s each on one H100.", "RPBE stresses of the perfect crystal, for its lattice, in the DFT code (1 atoms): 4 s on 16 vCPUs (AMD EPYC).", "RPBE single point, with a search for lower electronic states, in the DFT code, 7 runs (161 to 256 atoms): 18 to 73 s each on one H100.", "r²SCAN single point, with a search for lower electronic states, in the DFT code, 2 runs (161 atoms): 36 to 109 s each on one H200.", "r²SCAN single point, with a search for lower electronic states, in the DFT code, 6 runs (161 atoms): 525 to 1,049 s each on 16 vCPUs (AMD EPYC, Intel Xeon).", "PBEsol single point, with a search for lower electronic states, in the DFT code (161 atoms): 537 s on 16 vCPUs (Intel Xeon).", "RPBE single point, with a search for lower electronic states, in the DFT code (161 atoms): 276 s on 16 vCPUs (Intel Xeon).", "r²SCAN relaxation, in which at least one calculation stopped for want of memory: 230 s on 8 vCPUs (AMD EPYC).", "r²SCAN relaxation (161 atoms): 27 s on one H200.", "r²SCAN relaxation, 7 runs (161 to 162 atoms): 17 to 49 s each on one H100.", "r²SCAN single point, with a search for lower electronic states, in the DFT code, 3 runs (161 to 162 atoms): 119 to 169 s each on one H100."]}